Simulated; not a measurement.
{"formula": "Cu2FeSnS4", "space_group": "I-42m", "property": "lattice thermal conductivity", "of": {"temperature_K": 300}, "method": {"name": "the phonons' Boltzmann equation with three-phonon, four-phonon and isotope scattering but none by spins, and wave-like tunnelling between branches, on forces from r²SCAN", "program": "The DFT code, phono3py 4.13 and FourPhonon 1.3, with our own scripts for the force constants", "known_error": "In our test of r²SCAN near 300 K on 44 crystals that are bonded in three dimensions, it lay typically 13% above single crystals' measured values and 50% above polycrystals', and one in ten was off by a factor of 2. None of those was a metal or a magnet, or held hydrogen."}, "notes": ["The conductivity is a mean over directions, for the perfect lattice as it is at 0 K, whether or not that survives to this temperature.", "The force constants were fitted to the forces in 68 randomly displaced supercells, with Born charges found by perturbation theory with PBEsol+U, on the crystal as relaxed in that, with a U of 3.5 eV on Fe.", "The strongest bonds set the cubic forces' share, which says little of a loosely held atom.", "The carriers' medians are weighted by the heat that each mode carries, and that of the free path needn't be the product of the other two. These medians follow whichever modes still carry the heat, so more scattering can raise them.", "Branches are counted from the lowest at each wavevector.", "The phonons' mesh has 1,210 wavevectors, and a listed mode's share of the heat is that of all its equivalent wavevectors together. The modes nearest Γ also stand for the longer waves that the mesh misses, so their shares, and those of the lowest frequencies, depend on the mesh. The four-phonon rates are sampled at random, so the lifetime and share of a mode that is scattered mostly that way can be far off.", "Tunnelling between branches is in the conductivity, and is left out of the shares of the heat and of the medians.", "The grains' walls are taken to scatter every phonon. The values by axis within one grain have the bulk crystal's tunnelling.", "The heat capacity and the diffusivity too are the vibrations' alone.", "Wavevectors q are in the reciprocal axes of the conventional cell.", "The values leave out spin–orbit coupling.", "The remaining notes are on the crystal's structure and ground state.", "r²SCAN can choose the wrong magnetic order, or give one to a crystal that really has none."], "caution": "The crystal's structure or ground state is in some doubt; see the notes after the results.", "values": {"conductivity_W_per_m_K": 8.7, "conductivity_by_axis_W_per_m_K": {"a": 8.7, "b": 8.7, "c": 8.8}, "isotopically_pure_conductivity_W_per_m_K": 8.8, "conductivity_in_100_nm_grains_W_per_m_K": 3.7, "conductivity_by_axis_within_one_100_nm_grain_W_per_m_K": {"a": 3.8, "b": 3.8, "c": 3.5}, "frequency_below_which_heat_is_carried_in_100_nm_grains_cm-1": {"50%": 51, "90%": 102}, "percent_of_heat_by_the_lowest_three_branches_in_100_nm_grains": 79, "lattice_thermal_diffusivity_mm2_per_s": 4.5, "isochoric_heat_capacity_MJ_per_m3_K": 1.92, "heat_carriers": {"median_free_path_nm": 160, "median_speed_km_per_s": 2.4, "median_lifetime_ps": 66, "percent_of_heat_capacity_that_carries_half_the_heat": 0.55}, "frequency_below_which_heat_is_carried_cm-1": {"50%": 40, "90%": 69}, "percent_of_heat_by_frequency_cm-1": {"0 to 20": 15, "20 to 30": 20, "30 to 40": 15, "40 to 50": 23, "50 to 60": 12, "60 to 70": 6, "70 to 80": 2, "80 to 90": 2, "90 to 100": 1, "over 100": 4}, "percent_of_heat_by_branch": {"1": 38, "2": 31, "3": 22, "4": 1, "5": 1, "6": 1, "7 to 24": 6}, "modes_that_carry_the_most_heat": [{"branch": 3, "at": "q = (1/11, 0, 0)", "equivalent_wavevectors": 4, "frequency_cm-1": 26, "speed_km_per_s": 4.6, "lifetime_ps": 150, "percent_of_heat": 5.6}, {"branch": 3, "at": "q = (1/11, 0, 1/5)", "equivalent_wavevectors": 8, "frequency_cm-1": 42, "speed_km_per_s": 4.7, "lifetime_ps": 66, "percent_of_heat": 4.8}, {"branch": 2, "at": "q = (1/11, 0, 0)", "equivalent_wavevectors": 4, "frequency_cm-1": 17, "speed_km_per_s": 3.0, "lifetime_ps": 220, "percent_of_heat": 3.6}, {"branch": 1, "at": "q = (1/11, 0, 1/5)", "equivalent_wavevectors": 8, "frequency_cm-1": 17, "speed_km_per_s": 2.0, "lifetime_ps": 260, "percent_of_heat": 3.5}, {"branch": 1, "at": "q = (1/11, 0, 0)", "equivalent_wavevectors": 4, "frequency_cm-1": 16, "speed_km_per_s": 2.8, "lifetime_ps": 240, "percent_of_heat": 3.3}, {"branch": 3, "at": "q = (1/11, 1/11, 0)", "equivalent_wavevectors": 4, "frequency_cm-1": 41, "speed_km_per_s": 4.9, "lifetime_ps": 82, "percent_of_heat": 3.1}, {"branch": 2, "at": "q = (1/11, 0, 1/5)", "equivalent_wavevectors": 8, "frequency_cm-1": 26, "speed_km_per_s": 3.0, "lifetime_ps": 100, "percent_of_heat": 3.0}, {"branch": 3, "at": "q = (0, 0, 1/5)", "equivalent_wavevectors": 2, "frequency_cm-1": 29, "speed_km_per_s": 4.6, "lifetime_ps": 100, "percent_of_heat": 2.3}], "heat_capacity_weighted_anharmonic_linewidth_percent_of_frequency": 2.2, "cubic_forces_at_classical_thermal_displacements_percent_of_harmonic": 22, "four_phonon_percent_of_heat_carrying_phonons_scattering": 17, "tunnelling_percent_of_conductivity": 2}, "structure": {"cell": {"a": 5.448, "c": 10.623}, "sites": [["Cu", "4d", 0, 0.5, 0.25], ["Fe", "2a", 0, 0, 0], ["Sn", "2b", 0, 0, 0.5], ["S", "8i", 0.2391, 0.2391, 0.1321]], "relaxed_in": "r²SCAN", "starting_structure": "a measured one from the Crystallography Open Database"}, "ground_state": {"method": "r²SCAN", "program": "dft", "energy_above_hull_meV_per_atom": 21, "magnetic_order": "antiferromagnetic"}, "notes_on_the_results": {"notes": ["The forces are those of the antiferromagnetic state that was calculated, at 0 K. Its spins then have less symmetry than the crystal, so the fit averages the force constants over their domains, and misses the harmonic forces by 0.9%. Heat that the spins carry is left out, and so is their scattering of phonons. That scattering would lower the lattice's part, above all where the spins are disordered. In our test at 300 K, MnF₂, MnO and MnTe, and NiO and Fe₂O₃ with a U, came out at 0.7 to 1.4 times their measured conductivities, but Cr₂O₃ at 3.4 times.", "The conductivity would be 20% higher without four-phonon scattering, and unchanged in the relaxation-time approximation.", "Our own correction for the longest sound waves, which phono3py's mesh samples poorly, gives 15% of the conductivity.", "Tunnelling isn't calculated again for the mean values without four-phonon scattering, with one isotope of each element and in grains, but is held at 0.14 W/(m K).", "By the fitted force constants, the lowest optical mode at Γ is 82 cm⁻¹, moving the atoms mostly perpendicular to c, with 48% of its kinetic energy on Cu, 27% on Sn and 16% on S; and the lowest mode of the waves that double the cell, at q = (1/2, 0, 1/2), is 59 cm⁻¹, with 41% of its kinetic energy on Cu, 40% on Sn and 19% on S.", "A separate calculation of its harmonic spectrum, by frozen waves, found no imaginary mode at its own wavevectors.", "The remaining notes are on the crystal's structure and ground state.", "Without a U, the gap in r²SCAN of a compound with moments on an open d shell can be several times too narrow."]}, "run_times": {"this_property": ["Drawing of randomly displaced supercells: 1 s on 4 vCPUs (AMD EPYC).", "r²SCAN single point, 72 runs (spin-polarised): from 26 s (48 atoms, 2×2×2 k-mesh) to 2.0 min (80 atoms, 12 k-points) on 16 vCPUs (AMD EPYC), summing to 76 min.", "PBEsol+U single point, 5 runs (16 atoms, spin-polarised): from 8 s (16 k-points, light settings) to 53 s (128 k-points) on 4 vCPUs (AMD EPYC), summing to 2.0 min.", "PBEsol+U search for the lowest filling of the orbitals, 2 runs (16 atoms, 8 k-points, spin-polarised, light settings): 11 to 28 s each on 4 vCPUs (AMD EPYC).", "PBEsol+U relaxation (16 atoms, 60 k-points, spin-polarised, 6 steps): 31 s on 16 vCPUs (AMD EPYC).", "PBEsol+U single point with band energies (16 atoms, 128 k-points, bands at 76 k-points, spin-polarised): 44 s on 16 vCPUs (AMD EPYC).", "PBEsol+U single point with band energies (16 atoms, 128 k-points, bands at 4 k-points, spin-polarised): 42 s on 4 vCPUs (AMD EPYC).", "PBEsol+U DFPT permittivity and Born charges with their ground state, 2 runs (16 atoms, spin-polarised): 6.8 min (128 k-points, 1,024-point k-mesh for the field's response in a reduced basis) and 41 min (480 k-points) on 32 vCPUs.", "phono3py and FourPhonon, phonon Boltzmann transport with three-phonon scattering and randomly sampled four-phonon processes, after a fit of force constants to given forces (8 atoms, 1,210 three-phonon q-points): 2.6 min on 16 vCPUs (AMD EPYC).", "Together these used 47 vCPU-hours."]}}